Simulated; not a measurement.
{"formula": "SrFe2F6", "space_group": "C2/m", "property": "altermagnetism and spin splitting", "method": {"name": "r²SCAN+U (U = 2.5 eV on Fe)", "program": "dft", "known_error": "Its classing of a given order agreed with a second analysis for all 137 antiferromagnets in our tests, so it is as sure as the calculated order and structure."}, "notes": ["These values belong to the calculated collinear order, which may well not be the real one, and another order would have others.", "The remaining notes are on the crystal's structure and ground state.", "In our tests on five chlorides and bromides, the gap in r²SCAN with a U was up to 1.5 eV too narrow. We have tested no fluoride, whose gap may be several eV too narrow.", "r²SCAN+U can choose the wrong magnetic order, or give one to a crystal that really has none."], "structure": {"cell": {"a": 10.502, "b": 4.144, "c": 7.421, "beta": 120.88}, "sites": [["Sr", "2a", 0, 0, 0], ["Fe", "4i", 0.1758, 0, 0.5911], ["F", "4i", 0.0166, 0, 0.6858], ["F", "4i", 0.2759, 0, 0.3984], ["F", "4i", 0.3495, 0, 0.8787]], "relaxed_in": "r²SCAN+U (U = 2.5 eV on Fe)", "starting_structure": "a calculated one from the Alexandria database"}, "values": {"is_altermagnet": false, "largest_spin_moment_within_a_sphere_μB": 3.42}, "ground_state": {"method": "r²SCAN+U", "program": "dft", "energy_above_hull_meV_per_atom": 49, "magnetic_order": "antiferromagnetic"}, "notes_on_the_results": {"notes": ["In the calculated order, spins are opposed in all of the Fe–Fe pairs at 3.21 Å and in half at 3.27 Å. The real crystal's pattern can be another.", "It isn't an altermagnet, since a translation takes one spin's atoms to the other's, which makes the two spins' bands the same at every k-point. None of the orders that were searched is one."]}}